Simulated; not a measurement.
{"formula": "TlOsH2Br8", "space_group": "C2/m", "property": "effective masses", "method": {"name": "r²SCAN+rVV10 without spin–orbit coupling or phonons, as the bare bands' conductivity masses, averaged over each edge's carriers at 300 K", "program": "The DFT code and BoltzTraP2 26.3.1", "known_error": "We have no test on magnets, whose masses depend strongly on the functional."}, "notes": ["A carrier's mass is the harmonic mean over directions.", "The distance to the next band is the least at one k-point, among the states within 0.1 eV of the edge.", "Spin–orbit coupling on its heavy atoms can change the masses markedly.", "The moments are held in their order, which a real crystal may have lost at 300 K. Another order, even of nearly the same energy, can halve or double a heavy mass.", "The remaining notes are on the crystal's structure and ground state.", "Without a U, the gap in r²SCAN+rVV10 of a compound with moments on an open d shell can be several times too narrow.", "The magnetic orders were compared without spin–orbit coupling, which is strong on Os, and can change which is lowest.", "r²SCAN+rVV10 can choose the wrong magnetic order, or give one to a crystal that really has none."], "caution": "Some of these results are doubtful; see the notes after them.", "structure": {"cell": {"a": 10.64, "b": 7.278, "c": 8.748, "beta": 99.06}, "sites": [["Tl", "2a", 0, 0, 0], ["Os", "2c", 0, 0, 0.5], ["H", "4i", 0.2818, 0, 0.7828], ["Br", "4i", 0.2323, 0, 0.5133], ["Br", "4i", 0.3151, 0, 0.9509], ["Br", "8j", 0.0188, 0.2422, 0.6999]], "relaxed_in": "r²SCAN+rVV10", "starting_structure": "a calculated one from the Alexandria database"}, "values": {"electron_mass_mₑ": 1.6, "electron_masses_by_direction_mₑ": {"along b": 0.64, "at 7° from a": 3.8, "at 7° from the normal to the ab plane": 10}, "electron_density_of_states_mass_mₑ": 2.1, "effective_density_of_conduction_states_at_300_K_per_cm3": 7.6e+19, "distance_to_the_next_conduction_band_of_its_spin_eV": 0.08, "hole_mass_mₑ": 1.0, "hole_masses_by_direction_mₑ": {"at 2° from c": 0.53, "along b": 1.3, "at 2° from the normal to the bc plane": 3.9}, "hole_density_of_states_mass_mₑ": 3.7, "effective_density_of_valence_states_at_300_K_per_cm3": 1.8e+20, "distance_to_the_next_valence_band_of_its_spin_eV": 0.06}, "ground_state": {"method": "r²SCAN+rVV10", "program": "dft", "energy_above_hull_meV_per_atom": 19, "magnetic_order": "antiferromagnetic"}, "notes_on_the_results": {"notes": ["The gap of these bands, 0.53 eV, is well under HSE06's, 1.11, so their edges may be other states than the real ones, or have other shapes.", "The magnetic cell is twice as large as the crystal's primitive cell. That folds the bands, so the next band can be the same one, brought from another wavevector.", "The remaining notes are on the crystal's structure and ground state.", "The crystal's relaxation began in space group P-1 with 12 atoms in the primitive cell, and ended within 0.03 Å of the higher symmetry of space group C2/m."]}, "run_times": {"this_property": ["r²SCAN+rVV10 single point with band energies, 6 runs (24 atoms, 64 k-points, spin-polarised): from 81 s (bands at 42 k-points) to 4.3 min (bands at 320 k-points) on 16 vCPUs (Intel Xeon), summing to 14 min.", "BoltzTraP2, band interpolation and Boltzmann transport (24 atoms, 12 bands, 809 irreducible k-points): 32 s on 4 vCPUs (AMD EPYC).", "Together these used 3.8 vCPU-hours."]}}